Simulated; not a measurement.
{"formula": "C8H4N16O2", "space_group": "P2_1/c", "property": "orbital make-up of the electronic states", "method": {"name": "r²SCAN+rVV10, with Löwdin's projections of the states", "program": "our DFT code", "known_error": "In our tests on 61 crystals, our DFT code and VASP agreed within 0.05 eV on a centre and 1 point on a share nine times in ten, but another choice of orbitals often changes a share by 10 to 60% of itself, and typically moves a centre by 0.1 eV, or by 0.3 for an early metal's d and 0.7 for a metal's p."}, "notes": ["Our DFT code projects the states on free atoms' orbitals, made orthogonal by Löwdin's method, and our own script averages over energy, so counts and shares are approximate.", "A shell's centre is the mean energy of the middle 80% of its filled states, over all its element's atoms, and its marks are the means around their 10% and 90% points. Its count includes its share of the bonds, so a formally empty shell has one too.", "Energies are from the valence-band top, and states are counted down to −12 eV. A shell may have gaps between its marks, so its centre is a mean and needn't be a level. Weight in a distant band can pull a mark far out, and the centre too.", "The shares of the highest filled and the lowest empty state are means over any states that are degenerate with them. Those within 0.3 eV can differ, since a flatter band nearby can outweigh that state.", "The rest of the states lies in shells that aren't named, such as most elements' outer s, or in no orbital, as between the atoms."], "caution": "Some of these results are doubtful; see the notes after them.", "values": {"filled_shells": {"C 2p": {"electrons_per_atom": 2.1, "centre_eV": -6.49, "lower_mark_eV": -10.8, "upper_mark_eV": -2.1}, "H 1s": {"electrons_per_atom": 0.6, "centre_eV": -7.27, "lower_mark_eV": -9.8, "upper_mark_eV": -3.6}, "O 2p": {"electrons_per_atom": 3.8, "centre_eV": -6.28, "lower_mark_eV": -10.4, "upper_mark_eV": -2.5}, "N 2p": {"electrons_per_atom": 3.2, "centre_eV": -4.81, "lower_mark_eV": -9.8, "upper_mark_eV": -1.0}}, "shares_within_0.3_eV_of_the_valence_band_top_percent": {"N 2p": 74, "C 2p": 7, "H 1s": 1, "the rest": 18}, "shares_within_0.3_eV_of_the_conduction_band_bottom_percent": {"N 2p": 89, "O 2p": 5, "C 2p": 3, "the rest": 2}, "shares_of_the_highest_filled_state_percent": {"N 2p": 74, "C 2p": 8, "the rest": 18}, "shares_of_the_lowest_empty_state_percent": {"N 2p": 80, "O 2p": 10, "C 2p": 8, "the rest": 2}}, "structure": {"cell": {"a": 8.643, "b": 6.685, "c": 11.298, "beta": 91.01}, "sites": [["C", "4e", 0.0094, 0.2209, 0.406], ["C", "4e", 0.1793, 0.7134, 0.2692], ["C", "4e", 0.4331, 0.6865, 0.3649], ["C", "4e", 0.4447, 0.2196, 0.5667], ["H", "4e", 0.0857, 0.2344, 0.4826], ["H", "4e", 0.2407, 0.6716, 0.9293], ["O", "4e", 0.3546, 0.0274, 0.1544], ["N", "4e", 0.0639, 0.2267, 0.8006], ["N", "4e", 0.0326, 0.7294, 0.7902], ["N", "4e", 0.1307, 0.643, 0.0777], ["N", "4e", 0.228, 0.6333, 0.1675], ["N", "4e", 0.2816, 0.7549, 0.8599], ["N", "4e", 0.3176, 0.1767, 0.0799], ["N", "4e", 0.4368, 0.0474, 0.5], ["N", "4e", 0.4901, 0.5306, 0.3108]], "relaxed_in": "r²SCAN+rVV10", "starting_structure": "a measured one from the Crystallography Open Database"}, "ground_state": {"method": "r²SCAN+rVV10", "program": "our DFT code", "energy_above_hull_meV_per_atom": 601, "magnetic_order": "none"}, "notes_on_the_results": {"notes": ["What a shell has below the lowest energy that is counted, as in the 2s bands of N, O and F, is left out, so its count can be short. That limit may run through a band here, so the marks and centres of C 2p and O 2p may depend on it.", "The remaining notes are on the crystal's structure and ground state.", "The crystal's relaxation moved far from the starting structure.", "Its volume ends 8% smaller than in the measured structure from which it began. The calculation leaves out thermal and zero-point expansion.", "In our tests on crystals of molecules, so narrow a gap in r²SCAN+rVV10 was typically 25 to 40% narrower than HSE06's, which may itself be too narrow."]}, "run_times": {"this_property": ["Our DFT code, r²SCAN+rVV10 single point with density of states (60 atoms, 36 k-points, 315-point k-mesh for the density of states): 2.3 min on 16 vCPUs (Intel Xeon)."]}}